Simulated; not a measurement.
{"fragment": "CC(O)CHC(CF3)O", "formula": "C5HO2F3", "face": "Ru(0001)", "about": "Part of a network of reactions for the thermal atomic layer deposition of Ru on itself. The slab was cut from the crystal at rev-vdW-DF2's lattice (a = 2.711, c = 4.276 Å), and is 6.4 Å thick, with its lowest 50% of atoms held. In rev-vdW-DF2's tests of this slab with Cl, CO and an adatom, a finer k-mesh than the energies' moved an energy of adsorption by up to 0.01 eV (0.5%), a wider cell (where the site was the same) by 0.01 eV (0.6%), and more held layers by 0.07 eV (3.3%), where the percentages are of those energies' mean size.", "method": "Plane-wave PAW DFT. rev-vdW-DF2 made the structures and vibrations, from starts that learned potentials proposed, and r²SCAN+rVV10, optB88-vdW and RPBE are single points on those structures. optB88-vdW is close kin to rev-vdW-DF2, so their agreement shows little, and RPBE has no dispersion, so it binds large fragments too weakly. A star marks what is adsorbed. Each fragment is alone in its cell on a clean face, where a film that grows is crowded and rough. Energies are electronic, with no zero-point energy unless they say so. The slab is Ru100, with its lowest 50 atoms held, in a cell of 1.59 nm² by 25 Å, with a dipole correction. Its k-mesh is 2×2 shifted for structures and 3×3 shifted for energies, which are extrapolated from a Gaussian smearing of 0.2 eV. Each energy had a search for lower electronic states. rev-vdW-DF2's also tested for a magnet, and the other methods have spin only where it found one. Free molecules and solids were relaxed in rev-vdW-DF2 too, in cells and meshes of their own, and each method has one cutoff for them and the slab. Atoms count as bonded within 1.22 times the sum of their covalent radii plus 0.1 Å, and hollows of different stacking aren't told apart. Wavenumbers are with the slab held still, so by the reduced mass the stretch of a bond to one of its atoms is too low, by up to about half where that atom is much the lighter.", "search": "The learned potential PET-MAD relaxed 112 starts, which were made by docking it at random sites. It then tried 96 changes to the lowest. Another learned potential relaxed 144 more starts. DFT relaxed 4 of the proposed structures.", "known_errors": ["Against 9 binding energies of H, O and small molecules on Ru, Rh and Ir, derived from measurements, the mean absolute error was 0.33 eV (29% of the mean size) in rev-vdW-DF2, 0.49 (43%) in r²SCAN+rVV10, 0.33 (29%) in optB88-vdW and 0.29 (25%) in RPBE. In rev-vdW-DF2, all of them were too strong. RPBE's error is mostly that of NH₃ and two alkanes, which it binds too weakly or not at all. In rev-vdW-DF2, 7 differences between them of over 0.2 eV (0.61 on average) were 25% off, and 100% had the right sign. So rev-vdW-DF2 missed our pass mark (0.2 eV and 25%, with differences under 50% off and 85% right in sign). Trends between faces are barely tested. No measured case had a halogen, a precursor or a large ligand, or was on Mo or a compound.", "A random 75 early fragments were searched again, about three times as hard and from another seed. In rev-vdW-DF2 that found a state over 0.1 eV lower (3% of a mean formation energy) in 6 of them, by at most 0.8 eV. The larger ones among them had had about 50 to 65 starts on PET-MAD, where later ones have 112."], "first_starts_that_became_something_else_on_PET-MAD": {"CF3C(O)CHCCO*": 3, "COCCHC(CF3)O*": 1, "cyclo[C(CHC(CF3)(O))CO]*": 1}, "formation_energy_eV": {"reaction": "5 CH4(g) + 2 H2O(g) + 3 HF(g) → CC(O)CHC(CF3)O* + 13 H2(g)", "rev-vdW-DF2": 7.09, "r²SCAN+rVV10": 7.52, "optB88-vdW": 7.0, "RPBE": 10.03, "range": "3.03 eV, 38% of their mean size (0.52 eV without RPBE)", "signs": "agree"}, "in_rev-vdW-DF2": {"bonded": "C to 3 Ru; C to 1 Ru (×3); O to 1 Ru; O to 2 Ru", "bonds_to_the_slab_Å": {"C1–Ru(s)": [1.99, 1.99, 2.12], "C2–Ru(s)": [2.14], "O3–Ru(s)": [2.21], "C4–Ru(s)": [2.28], "C6–Ru(s)": [2.23], "O7–Ru(s)": [2.15, 2.19]}, "own_bonds_Å": {"C1–C2": 1.47, "C2–O3": 1.31, "C2–C4": 1.47, "C4–C6": 1.43, "C6–O7": 1.37, "C6–C8": 1.53, "C8–F9": 1.36, "C8–F10": 1.35, "C8–F11": 1.35}, "bader_charge_e": -1.51, "bader_charges_e": {"C1": -0.49, "C2": 0.65, "O3": -1.0, "C4": -0.1, "C6": 0.47, "O7": -0.98, "C8": 1.75, "F9": -0.61, "F10": -0.64, "F11": -0.65}, "work_function_eV": {"clean": 5.29, "with_it": 5.41}, "d_band_centre_of_the_bonded_atoms_when_clean_eV": -1.46, "largest_move_of_a_slab_atom_Å": 0.2, "wavenumbers_cm-1": "36 54 71 125 186 189 203 264 319 343 371 396 421 452 499 505 564 631 656 660 707 798 846 912 997 1070 1098 1175 1215 1224 1276 1400 3078", "poses_and_their_eV_above_it_on_the_structures_mesh": [["C to 3 Ru; C to 1 Ru (×3); O to 1 Ru; O to 2 Ru", 0.0], ["C to 3 Ru; C to 1 Ru (×3); O to 2 Ru", 0.06], ["C to 3 Ru; C to 1 Ru (×2); O to 1 Ru (×2)", 0.23], ["C to 3 Ru; C to 1 Ru; O to 1 Ru (×2)", 0.36]], "structure_Å": "C1 0.00 0.00 1.21; C2 0.39 1.16 2.02; O3 -0.53 2.08 2.18; C4 1.79 1.52 2.26; H5 1.91 2.43 2.85; C6 2.92 0.66 2.14; O7 2.80 -0.67 1.80; C8 4.03 0.89 3.16; F9 3.64 0.41 4.37; F10 4.30 2.21 3.32; F11 5.19 0.27 2.85; Ru(s) -1.46 -0.74 0.09; Ru(s) 1.43 -0.80 0.09; Ru(s) -0.11 1.76 0.04; Ru(s) 2.70 1.70 0.18; Ru(s) 4.01 -0.74 0.02"}, "run_times": ["a search for a fragment's poses with the learned potential PET-MAD (111 atoms): 1,221 s on 16 vCPUs (Intel Xeon).", "relaxations with a learned potential, and not DFT (111 atoms): 31 s on one shared H100.", "rev-vdW-DF2 relaxation of a slab, 5 runs (100 to 111 atoms): 82 to 428 s each on 16 vCPUs (AMD EPYC, Intel Xeon).", "rev-vdW-DF2 single point on a slab, with a search for lower electronic states, 3 runs (100 to 111 atoms): 47 to 1,675 s each on 16 vCPUs (AMD EPYC, Intel Xeon).", "r²SCAN+rVV10 single point on a slab, with a search for lower electronic states, 2 runs (100 to 111 atoms): 266 to 712 s each on 16 vCPUs (AMD EPYC, Intel Xeon).", "optB88-vdW single point on a slab, with a search for lower electronic states, 2 runs (100 to 111 atoms): 78 to 140 s each on 16 vCPUs (AMD EPYC, Intel Xeon).", "RPBE single point on a slab, with a search for lower electronic states, 2 runs (100 to 111 atoms): 54 to 103 s each on 16 vCPUs (AMD EPYC).", "a run of the DFT code that needed more memory (111 atoms): 866 s on 16 vCPUs (Intel Xeon).", "rev-vdW-DF2 single point on a slab, with a search for lower electronic states (111 atoms): 717 s on 32 vCPUs (Intel Xeon).", "rev-vdW-DF2 force constants of an adsorbate by finite differences in the DFT code, 2 runs (111 atoms): 1,259 to 1,624 s each on 16 vCPUs (AMD EPYC, Intel Xeon)."]}